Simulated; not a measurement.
{"formula": "Zr11Fe4Zn9", "space_group": "Cmmm", "property": "electric field gradients and quadrupole couplings", "method": {"name": "r²SCAN", "program": "dft", "known_error": "In our tests on 74 crystals, none a known magnet or with a U, 83 quadrupole couplings lay typically 10% from the measured ones, but small ones can be far off, and in four salts with nearly degenerate d orbitals Fe's Mössbauer splittings were mostly 1.6 to 3 times too large."}, "notes": ["The gradients are for atoms at rest. Vzz is the tensor's principal value of largest size. A coupling is the size of eQVzz/h, for the isotope's tabulated quadrupole moment Q (Stone, IAEA, INDC(NDS)-0833, 2021). A site's number counts its element's sites in the structure's order.", "The gradients are those of the magnetic state, whose order, uneven filling of the orbitals or slight distortion can give a site a gradient or an asymmetry that the structure's symmetry forbids. Where it makes a site's atoms differ, the largest is given. An NQR line leaves out the hyperfine field of that order, which would split it.", "The remaining notes are on the crystal's structure and ground state.", "r²SCAN puts the magnetic metals Cr, Fe and Co too low in energy beside many of their compounds, so one that has been made can seem unstable, most of all where that element is among its competing phases.", "r²SCAN can give a metal moments that are too large, or that the real one lacks, and can choose the wrong order."], "caution": "Some of these results are doubtful; see the notes after them.", "values": {"sites": {"Zr1": {"Vzz_1e21_V_per_m2": -5.07, "asymmetry": 0.81, "isotope": "91Zr", "quadrupole_coupling_size_MHz": 21.6, "highest_NQR_line_MHz": 5.88}, "Zr2": {"Vzz_1e21_V_per_m2": 6.37, "asymmetry": 0.13, "isotope": "91Zr", "quadrupole_coupling_size_MHz": 27.1, "highest_NQR_line_MHz": 8.1}, "Zr3": {"Vzz_1e21_V_per_m2": 1.56, "asymmetry": 0.01, "isotope": "91Zr", "quadrupole_coupling_size_MHz": 6.66, "highest_NQR_line_MHz": 2.0}, "Zr4": {"Vzz_1e21_V_per_m2": 6.65, "asymmetry": 0.1, "isotope": "91Zr", "quadrupole_coupling_size_MHz": 28.3, "highest_NQR_line_MHz": 8.48}, "Zr5": {"Vzz_1e21_V_per_m2": 3.36, "asymmetry": 0.38, "isotope": "91Zr", "quadrupole_coupling_size_MHz": 14.3, "highest_NQR_line_MHz": 4.17}, "Fe": {"Vzz_1e21_V_per_m2": 2.58, "asymmetry": 0.08}, "Zn1": {"Vzz_1e21_V_per_m2": 8.66, "asymmetry": 0.02, "Vzz_axis": "along c", "isotope": "67Zn", "quadrupole_coupling_size_MHz": 25.5, "highest_NQR_line_MHz": 7.66}, "Zn2": {"Vzz_1e21_V_per_m2": -2.49, "asymmetry": 0.68, "Vzz_axis": "towards a neighbouring Fe", "isotope": "67Zn", "quadrupole_coupling_size_MHz": 7.35, "highest_NQR_line_MHz": 2.05}, "Zn3": {"Vzz_1e21_V_per_m2": 2.2, "asymmetry": 0.98, "isotope": "67Zn", "quadrupole_coupling_size_MHz": 6.48, "highest_NQR_line_MHz": 1.72}}}, "structure": {"cell": {"a": 12.972, "b": 19.614, "c": 3.325}, "sites": [["Zr", "2a", 0, 0, 0], ["Zr", "4g", 0.2937, 0, 0], ["Zr", "4i", 0, 0.1644, 0], ["Zr", "4i", 0, 0.3629, 0], ["Zr", "8p", 0.2435, 0.1683, 0], ["Fe", "8q", 0.1454, 0.4032, 0.5], ["Zn", "2c", 0.5, 0, 0.5], ["Zn", "8q", 0.1066, 0.2623, 0.5], ["Zn", "8q", 0.1415, 0.0716, 0.5]], "relaxed_in": "r²SCAN", "starting_structure": "a calculated one from the Alexandria database"}, "ground_state": {"method": "r²SCAN", "program": "dft", "energy_above_hull_meV_per_atom": 62, "magnetic_order": "ferromagnetic"}, "notes_on_the_results": {"notes": ["At Zr1, Zr2, Zr3, Zr4, Zr5 and Fe, a coarser mesh of k-points may change the gradient by up to a quarter, or by 0.04 × 10²¹ V/m² where it is small.", "Where the asymmetry is near 1, Vzz's sign and axis say little."]}, "run_times": {"this_property": ["r²SCAN single point with electric field gradients, 2 runs (24 atoms, spin-polarised): 2.6 min (216 k-points) and 3.0 min (480 k-points) on 16 vCPUs."]}}